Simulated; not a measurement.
{"formula": "CaAu3Ga3", "space_group": "P2_1/m", "property": "Mössbauer parameters", "of": {"nucleus": "197Au"}, "method": {"name": "r²SCAN", "program": "dft", "known_error": "Those of linear gold(I) were 11 to 38% too small, and those of square-planar gold(III) up to 1.9 mm/s off, most of all where the measured one is near zero."}, "notes": ["Spin–orbit coupling is left out, which can move the gradients at and beside Au. In our tests it moved some heavy elements' by next to nothing, and Bi's in Bi₂Se₃ by over half.", "The line was fitted to shifts from −1.47 to +2.45 mm/s, so one outside that range may be further off."], "caution": "Some of these results are doubtful; see the notes after them.", "values": {"sites": {"Au1": {"isomer_shift_mm_per_s": null, "quadrupole_splitting_mm_per_s": 1.2, "Vzz_1e21_V_per_m2": 11.1, "asymmetry": 0.3, "Vzz_axis": "along b"}, "Au2": {"isomer_shift_mm_per_s": null, "quadrupole_splitting_mm_per_s": 1.36, "Vzz_1e21_V_per_m2": 11.7, "asymmetry": 0.77, "Vzz_axis": "towards a neighbouring Ga"}, "Au3": {"isomer_shift_mm_per_s": null, "quadrupole_splitting_mm_per_s": 0.28, "Vzz_1e21_V_per_m2": 2.41, "asymmetry": 0.8, "Vzz_axis": "along c"}}}, "structure": {"cell": {"a": 6.973, "b": 4.528, "c": 8.912, "beta": 106.69}, "sites": [["Ca", "2e", 0.1547, 0.25, 0.2924], ["Au", "2e", 0.0849, 0.25, 0.6222], ["Au", "2e", 0.6754, 0.25, 0.438], ["Au", "2e", 0.739, 0.25, 0.9477], ["Ga", "2e", 0.108, 0.25, 0.9156], ["Ga", "2e", 0.4869, 0.25, 0.6618], ["Ga", "2e", 0.5006, 0.25, 0.1239]], "relaxed_in": "r²SCAN", "starting_structure": "a calculated one from the Alexandria database"}, "ground_state": {"method": "r²SCAN", "program": "dft", "energy_above_hull_meV_per_atom": 38, "magnetic_order": "none"}, "notes_on_the_results": {"notes": ["The parameters are for atoms at rest. Velocities are for the γ ray of 77.3 keV. The splitting has the sign of eQVzz, for the ground level's tabulated quadrupole moment Q of +547 mb (Stone, IAEA, INDC(NDS)-0833, 2021). A site's number counts its element's sites in the structure's order.", "At Au1 the isomer shift comes out as +3.44 mm/s.", "At Au2 the isomer shift comes out as +3.56 mm/s.", "At Au3 the isomer shift comes out as +4.10 mm/s.", "At Au3, a coarser mesh of k-points changes the quadrupole splitting by 0.05 mm/s.", "By Löwdin's projections in the DFT code, Au1's d orbitals hold 9.68 electrons, and dxy + dx²−y² − (dxz + dyz)/2 − dz² is −0.05, with z along the axis of Vzz; Au2's d orbitals hold 9.61 electrons, and dxy + dx²−y² − (dxz + dyz)/2 − dz² is −0.03, with z along the axis of Vzz; Au3's d orbitals hold 9.53 electrons, and dxy + dx²−y² − (dxz + dyz)/2 − dz² is −0.03, with z along the axis of Vzz. These counts move charge from anions to cations, so they compare only between sites with like neighbours, and to about 0.03 electron. A positive imbalance makes Vzz more positive, but uneven p orbitals, which aren't counted, often outweigh it.", "The isomer shift is against a source in Pt, from the density at the nucleus by a straight line that is fitted to the measured shifts of 12 sites. It misses those by nearly a fifth of their range, so the shift isn't given as a value."]}, "run_times": {"this_property": ["r²SCAN single point with electric field gradients (14 atoms, 700 k-points): 48 s on 16 vCPUs (Intel Xeon).", "r²SCAN single point with electric field gradients on a coarser k-mesh as a check (14 atoms, 320 k-points): 50 s on 4 vCPUs (Intel Xeon).", "r²SCAN single point (14 atoms, 320 k-points): 30 s on 16 vCPUs (AMD EPYC).", "Together these used 24 vCPU-minutes."]}}